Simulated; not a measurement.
{"series": "AlCl2* + CuI* → AlCl2I* + Cu*, on the clean faces of conductors", "what_changes": "the face", "about": "These values are gathered from the members' own records, and the series may have further members that aren't given here. A pair of members is compared in the methods that have both. The methods disagree on it if two put it in opposite orders, each by more than any stated margin, and it's otherwise too close to tell if one is within that margin. Signs are counted likewise. A percentage is null where the mean size is within the margin. Agreement between methods doesn't show that they're right.", "quantities": [{"quantity": "the reaction's energy, in eV", "methods_and_checks": ["Plane-wave PAW DFT. rev-vdW-DF2 made the structures and vibrations, from starts that learned potentials proposed, and r²SCAN+rVV10, optB88-vdW and RPBE are single points on those structures. optB88-vdW is close kin to rev-vdW-DF2, so their agreement shows little, and RPBE has no dispersion, so it binds large fragments too weakly. A star marks what is adsorbed. Each fragment is alone in its cell on a clean face, where a film that grows is crowded and rough. Energies are electronic, with no zero-point energy unless they say so. Against 9 binding energies of H, O and small molecules on Ru, Rh and Ir, derived from measurements, the mean absolute error was 0.33 eV (29% of the mean size) in rev-vdW-DF2, 0.49 (43%) in r²SCAN+rVV10, 0.33 (29%) in optB88-vdW and 0.29 (25%) in RPBE. In rev-vdW-DF2, all of them were too strong. RPBE's error is mostly that of NH₃ and two alkanes, which it binds too weakly or not at all. In rev-vdW-DF2, 7 differences between them of over 0.2 eV (0.61 on average) were 25% off, and 100% had the right sign. So rev-vdW-DF2 missed our pass mark (0.2 eV and 25%, with differences under 50% off and 85% right in sign). Trends between faces are barely tested. No measured case had a halogen, a precursor or a large ligand, or was on Mo or a compound. In all 26 whole reactions that were checked against tabulated enthalpies (of metal halides, carbonyls and RuO₄), all four methods put the way from the gaseous precursor to the film too far uphill, by a mean 1.6 to 1.9 eV a molecule (47% to 57% of the mean size). Their spread doesn't show this error, and how it's shared among the steps is unknown."], "members": [{"member": "η₂-CuAl(001)", "rev-vdW-DF2": 0.3, "r²SCAN+rVV10": 0.44, "optB88-vdW": 0.23, "RPBE": 0.2}, {"member": "θ-CuAl₂(001)", "note": "Cu* moves distant atoms of the slab by up to 0.63 Å, so its energy may include a change of the face itself.", "rev-vdW-DF2": 0.18, "r²SCAN+rVV10": 0.14, "optB88-vdW": 0.17, "RPBE": 0.29}, {"member": "θ-CuAl₂(101)", "rev-vdW-DF2": 0.03, "r²SCAN+rVV10": 0.06, "optB88-vdW": -0.01, "RPBE": 0.02}], "agreement": {"margin": 0.05, "all methods but RPBE": {"on_each_member's_sign": {"agree": 2, "disagree": 0, "too_close_to_tell": 1}, "on_each_pair's_order": {"agree": 3, "disagree": 0}}, "all methods": {"on_each_member's_sign": {"agree": 2, "disagree": 0, "too_close_to_tell": 1}, "on_each_pair's_order": {"agree": 2, "disagree": 1}}, "r²SCAN+rVV10 against rev-vdW-DF2": {"on_each_member's_sign": {"agree": 2, "disagree": 0, "too_close_to_tell": 1}, "on_each_pair's_order": {"agree": 3, "disagree": 0}, "mean_difference": 0.0433, "mean_absolute_difference_as_percent_of_the_mean_size": 41.2, "mean_absolute_difference_in_changes_between_members_as_percent_of_their_mean_size": 66.7}, "optB88-vdW against rev-vdW-DF2": {"on_each_member's_sign": {"agree": 2, "disagree": 0, "too_close_to_tell": 1}, "on_each_pair's_order": {"agree": 3, "disagree": 0}, "mean_difference": -0.04, "mean_absolute_difference_as_percent_of_the_mean_size": 23.5, "mean_absolute_difference_in_changes_between_members_as_percent_of_their_mean_size": 22.2}, "RPBE against rev-vdW-DF2": {"on_each_member's_sign": {"agree": 2, "disagree": 0, "too_close_to_tell": 1}, "on_each_pair's_order": {"agree": 2, "disagree": 1}, "mean_difference": 0.0, "mean_absolute_difference_as_percent_of_the_mean_size": 43.1, "mean_absolute_difference_in_changes_between_members_as_percent_of_their_mean_size": 77.8}}}, {"quantity": "the barrier, as the rise from the reactants to the highest of them, the top and the products, in eV", "methods_and_checks": ["Plane-wave PAW DFT. rev-vdW-DF2 made the structures and vibrations, from starts that learned potentials proposed, and r²SCAN+rVV10, optB88-vdW and RPBE are single points on those structures. optB88-vdW is close kin to rev-vdW-DF2, so their agreement shows little, and RPBE has no dispersion, so it binds large fragments too weakly. A star marks what is adsorbed. Each fragment is alone in its cell on a clean face, where a film that grows is crowded and rough. Energies are electronic, with no zero-point energy unless they say so. Against 15 barriers of small molecules on Ru, Rh, Ir and NiAl, derived from measurements (three are those of functionals that match molecular beams, one of them RPBE), the mean absolute error was 0.41 eV (46% of the mean size) in rev-vdW-DF2, 0.50 (55%) in r²SCAN+rVV10, 0.35 (39%) in optB88-vdW and 0.16 (18%) in RPBE. On average rev-vdW-DF2 put the 7 from the gas 0.56 eV (77%) too low, the 5 splittings on the surface 0.29 eV (31%) too low and the 3 recombinations 0.28 eV (22%) too high. In rev-vdW-DF2, 29 differences between them of over 0.2 eV (0.87 on average) were 58% off, and 86% had the right sign. So rev-vdW-DF2 missed our pass mark (0.2 eV and 25%, with differences under 50% off and 85% right in sign). RPBE met it. Trends between faces are barely tested. No measured case had a halogen, a precursor or a large ligand, or was on Mo or a silicide. In all 26 whole reactions that were checked against tabulated enthalpies (of metal halides, carbonyls and RuO₄), all four methods put the way from the gaseous precursor to the film too far uphill, by a mean 1.6 to 1.9 eV a molecule (47% to 57% of the mean size). Their spread doesn't show this error, and how it's shared among the steps is unknown."], "members": [{"member": "η₂-CuAl(001)", "rev-vdW-DF2": 0.41, "r²SCAN+rVV10": 0.5, "optB88-vdW": 0.37, "RPBE": 0.33}, {"member": "θ-CuAl₂(001)", "note": "Cu* moves distant atoms of the slab by up to 0.63 Å, so its energy may include a change of the face itself. ", "rev-vdW-DF2": 0.56, "r²SCAN+rVV10": 0.68, "optB88-vdW": 0.57, "RPBE": 0.67}, {"member": "θ-CuAl₂(101)", "rev-vdW-DF2": 0.18, "r²SCAN+rVV10": 0.35, "optB88-vdW": 0.12, "RPBE": 0.18}], "agreement": {"margin": 0.05, "all methods but RPBE": {"on_each_member's_sign": {"agree": 3, "disagree": 0}, "on_each_pair's_order": {"agree": 3, "disagree": 0}}, "all methods": {"on_each_member's_sign": {"agree": 3, "disagree": 0}, "on_each_pair's_order": {"agree": 3, "disagree": 0}}, "r²SCAN+rVV10 against rev-vdW-DF2": {"on_each_member's_sign": {"agree": 3, "disagree": 0}, "on_each_pair's_order": {"agree": 3, "disagree": 0}, "mean_difference": 0.127, "mean_absolute_difference_as_percent_of_the_mean_size": 33.0, "mean_absolute_difference_in_changes_between_members_as_percent_of_their_mean_size": 21.1}, "optB88-vdW against rev-vdW-DF2": {"on_each_member's_sign": {"agree": 3, "disagree": 0}, "on_each_pair's_order": {"agree": 3, "disagree": 0}, "mean_difference": -0.03, "mean_absolute_difference_as_percent_of_the_mean_size": 9.6, "mean_absolute_difference_in_changes_between_members_as_percent_of_their_mean_size": 18.4}, "RPBE against rev-vdW-DF2": {"on_each_member's_sign": {"agree": 3, "disagree": 0}, "on_each_pair's_order": {"agree": 3, "disagree": 0}, "mean_difference": 0.01, "mean_absolute_difference_as_percent_of_the_mean_size": 16.5, "mean_absolute_difference_in_changes_between_members_as_percent_of_their_mean_size": 50.0}}}]}